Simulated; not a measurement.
{"material": "amorphous InLaO₃ on 4H-SiC", "family": "amorphous insulators on GaN and silicon carbide", "design": {"channel": "4H-SiC", "host": "La", "guest": "In", "share": 0.5, "nitrogen": 0}, "what": "one periodic stack of amorphous InLaO₃ and 4H-SiC(0001), with two interfaces", "formula": "In19La19C120H24O69Si120", "method": "Quenched from the melt with the learned potential PET-MAD, and partly relaxed in r²SCAN with the channel's inner planes held. The barriers use this stack's line-up, HSE06 edges for the channel, and dielectric-dependent PBE0 edges for the vibrating glass. The channel is two mirrored halves, whose backs are capped with hydrogen and face each other across a gap.", "check_against_measurements": {"summary": "Barriers for holes were compared with 18 photoemission values from three groups, mostly of simple oxides on GaN. A change of insulator within one group's values was 0.63 eV off, against 1.03 eV for predicting no change, but among the metal oxides alone it was hardly better than predicting no change. Barriers for electrons failed the same check (1.6 eV off, no better than no change), and oxynitrides, the interface's own dipole and the other properties are unchecked.", "properties": {"barrier for holes": {"bar": "missed, with an error in a change of 0.63 eV, where 0.5 was allowed and predicting no change gives 1.03", "least_change_taken_as_resolved": "0.65 eV"}}, "failed": {"barrier for electrons": "an error in a change of 1.63 eV, against a bar of 0.50 and 1.60 for predicting no change"}}, "known_limit": "Against 12 measured cases on GaN and SiC, ten of this method's conduction edges were within about 0.8 eV, as often high as low. MgO's was about 3 eV too low, and that of an oxide of Al and Ti 1.5 eV too high. So a change in the barrier for electrons between insulators was no better than predicting none.", "caveats": ["By our own rule, a cell is partly crystallised if its cations' strongest Bragg peak is over half a perfect crystal's. Glassy ones have 0.15 to 0.4 of it, and some lie between.", "The hybrid's gaps of these glasses can miss those of real films by about 2 eV either way. Silica's is 9.9 eV against a measured 8.9 (Afanas'ev and Stesmans, 2000), and MgO's barriers on GaN are 2.3 eV for holes and 0.1 for electrons, against a measured 1.2 and 2.8 (Supardan and colleagues, 2019)."], "quench_ps": 13.8, "partly_crystallised": false, "strongest_bragg_peak_of_the_cations": 0.369, "barriers_ev": {"electrons": null, "holes": null}, "r2scan_gap_at_one_k_point_ev": 0.036, "largest_force_left_ev_angstrom": 1.081, "structure_from_learned_potential": {"lattice_angstrom": [[9.228, 5.328, 0.0], [-9.228, 5.328, 0.0], [0.0, 0.0, 45.806]], "sites_fractional": [["Si", 0.0019, 0.5038, 0.5992], ["Si", 0.167, 0.8339, 0.6002], ["Si", 0.9992, 0.0041, 0.6003], ["Si", 0.1677, 0.3386, 0.5989], ["Si", 0.3359, 0.6714, 0.598], ["Si", 0.3324, 0.1696, 0.5992], ["Si", 0.4982, 0.5006, 0.5958], ["Si", 0.6665, 0.8329, 0.5987], ["Si", 0.5016, 0.0052, 0.5989], ["Si", 0.6672, 0.335, 0.5977], ["Si", 0.8315, 0.6669, 0.6004], ["Si", 0.8315, 0.1679, 0.5995], ["C", 0.167, 0.6692, 0.5844], ["C", 0.3325, 0.0023, 0.5854], ["C", 0.1666, 0.1699, 0.5853], ["C", 0.3319, 0.5019, 0.5835], ["C", 0.503, 0.8385, 0.5845], ["C", 0.4988, 0.3328, 0.5839], ["C", 0.6676, 0.6678, 0.5842], ["C", 0.8328, 0.0015, 0.5852], ["C", 0.6679, 0.1691, 0.5841], ["C", 0.8344, 0.5031, 0.5849], ["C", 0.999, 0.835, 0.5863], ["C", 0.9994, 0.3348, 0.5853], ["Si", 0.1664, 0.6672, 0.5437], ["Si", 0.3329, 0.0002, 0.544], ["Si", 0.1666, 0.1671, 0.5439], ["Si", 0.3324, 0.5001, 0.5431], ["Si", 0.5007, 0.8346, 0.5436], ["Si", 0.4994, 0.3324, 0.5432], ["Si", 0.6675, 0.6673, 0.5434], ["Si", 0.8332, 0.0002, 0.544], ["Si", 0.667, 0.1668, 0.5434], ["Si", 0.8338, 0.501, 0.5438], ["Si", 0.9996, 0.8334, 0.5445], ["Si", 0.9997, 0.3335, 0.544], ["C", 0.1667, 0.5, 0.5297], ["C", 0.3333, 0.8333, 0.5297], ["C", 0.1667, 1.0, 0.5297], ["C", 0.3333, 0.3333, 0.5297], ["C", 0.5, 0.6667, 0.5297], ["C", 0.5, 0.1667, 0.5297], ["C", 0.6667, 0.5, 0.5297], ["C", 0.8333, 0.8333, 0.5297], ["C", 0.6667, 1.0, 0.5297], ["C", 0.8333, 0.3333, 0.5297], ["C", 0.0, 0.6667, 0.5297], ["C", 0.0, 0.1667, 0.5297], ["Si", 0.1667, 0.5, 0.4883], ["Si", 0.3333, 0.8333, 0.4883], ["Si", 0.1667, 1.0, 0.4883], ["Si", 0.3333, 0.3333, 0.4883], ["Si", 0.5, 0.6667, 0.4883], ["Si", 0.5, 0.1667, 0.4883], ["Si", 0.6667, 0.5, 0.4883], ["Si", 0.8333, 0.8333, 0.4883], ["Si", 0.6667, 1.0, 0.4883], ["Si", 0.8333, 0.3333, 0.4883], ["Si", 0.0, 0.6667, 0.4883], ["Si", 0.0, 0.1667, 0.4883], ["C", 0.1667, 0.6667, 0.4746], ["C", 0.3333, 0.0, 0.4746], ["C", 0.1667, 0.1667, 0.4746], ["C", 0.3333, 0.5, 0.4746], ["C", 0.5, 0.8333, 0.4746], ["C", 0.5, 0.3333, 0.4746], ["C", 0.6667, 0.6667, 0.4746], ["C", 0.8333, 0.0, 0.4746], ["C", 0.6667, 0.1667, 0.4746], ["C", 0.8333, 0.5, 0.4746], ["C", 0.0, 0.8333, 0.4746], ["C", 0.0, 0.3333, 0.4746], ["Si", 0.1667, 0.6667, 0.4333], ["Si", 0.3333, 0.0, 0.4333], ["Si", 0.1667, 0.1667, 0.4333], ["Si", 0.3333, 0.5, 0.4333], ["Si", 0.5, 0.8333, 0.4333], ["Si", 0.5, 0.3333, 0.4333], ["Si", 0.6667, 0.6667, 0.4333], ["Si", 0.8333, 0.0, 0.4333], ["Si", 0.6667, 0.1667, 0.4333], ["Si", 0.8333, 0.5, 0.4333], ["Si", 0.0, 0.8333, 0.4333], ["Si", 0.0, 0.3333, 0.4333], ["C", 1.0, 0.5, 0.4197], ["C", 0.1667, 0.8333, 0.4197], ["C", 0.0, 0.0, 0.4197], ["C", 0.1667, 0.3333, 0.4197], ["C", 0.3333, 0.6667, 0.4197], ["C", 0.3333, 0.1667, 0.4197], ["C", 0.5, 0.5, 0.4197], ["C", 0.6667, 0.8333, 0.4197], ["C", 0.5, 1.0, 0.4197], ["C", 0.6667, 0.3333, 0.4197], ["C", 0.8333, 0.6667, 0.4197], ["C", 0.8333, 0.1667, 0.4197], ["Si", 1.0, 0.5, 0.3784], ["Si", 0.1667, 0.8333, 0.3784], ["Si", 0.0, 0.0, 0.3784], ["Si", 0.1667, 0.3333, 0.3784], ["Si", 0.3333, 0.6667, 0.3784], ["Si", 0.3333, 0.1667, 0.3784], ["Si", 0.5, 0.5, 0.3784], ["Si", 0.6667, 0.8333, 0.3784], ["Si", 0.5, 1.0, 0.3784], ["Si", 0.6667, 0.3333, 0.3784], ["Si", 0.8333, 0.6667, 0.3784], ["Si", 0.8333, 0.1667, 0.3784], ["C", 0.1667, 0.6667, 0.3646], ["C", 0.3333, 0.0, 0.3646], ["C", 0.1667, 0.1667, 0.3646], ["C", 0.3333, 0.5, 0.3646], ["C", 0.5, 0.8333, 0.3646], ["C", 0.5, 0.3333, 0.3646], ["C", 0.6667, 0.6667, 0.3646], ["C", 0.8333, 0.0, 0.3646], ["C", 0.6667, 0.1667, 0.3646], ["C", 0.8333, 0.5, 0.3646], ["C", 0.0, 0.8333, 0.3646], ["C", 0.0, 0.3333, 0.3646], ["H", 0.1667, 0.6667, 0.3413], ["H", 0.3333, 0.0, 0.3413], ["H", 0.1667, 0.1667, 0.3413], ["H", 0.3333, 0.5, 0.3413], ["H", 0.5, 0.8333, 0.3413], ["H", 0.5, 0.3333, 0.3413], ["H", 0.6667, 0.6667, 0.3413], ["H", 0.8333, 0.0, 0.3413], ["H", 0.6667, 0.1667, 0.3413], ["H", 0.8333, 0.5, 0.3413], ["H", 0.0, 0.8333, 0.3413], ["H", 0.0, 0.3333, 0.3413], ["Si", 0.997, 0.4986, 0.9976], ["Si", 0.1659, 0.8319, 0.9992], ["Si", 0.9993, 0.003, 0.9986], ["Si", 0.171, 0.3377, 0.9992], ["Si", 0.3336, 0.6664, 0.9994], ["Si", 0.3332, 0.1686, 0.999], ["Si", 0.5045, 0.5002, 0.0003], ["Si", 0.6656, 0.8323, 0.9986], ["Si", 0.5007, 0.0003, 0.0009], ["Si", 0.6641, 0.3315, 0.0009], ["Si", 0.8344, 0.671, 0.9986], ["Si", 0.8324, 0.1669, 0.9989], ["C", 0.1652, 0.6652, 0.0131], ["C", 0.3329, 0.9999, 0.0135], ["C", 0.1666, 0.1682, 0.0136], ["C", 0.3367, 0.5027, 0.0141], ["C", 0.4995, 0.8333, 0.0138], ["C", 0.4987, 0.3314, 0.0147], ["C", 0.6686, 0.6693, 0.0142], ["C", 0.8324, 0.0004, 0.0133], ["C", 0.6676, 0.1669, 0.0148], ["C", 0.8324, 0.5012, 0.0133], ["C", 0.0019, 0.8366, 0.0134], ["C", 1.0, 0.3337, 0.0131], ["Si", 0.1659, 0.6659, 0.0542], ["Si", 0.3334, 0.0, 0.0545], ["Si", 0.1665, 0.1669, 0.0543], ["Si", 0.3339, 0.5005, 0.0546], ["Si", 0.5, 0.8334, 0.0546], ["Si", 0.4995, 0.3329, 0.055], ["Si", 0.6673, 0.6674, 0.0546], ["Si", 0.8333, 0.0, 0.0542], ["Si", 0.6667, 0.1663, 0.0551], ["Si", 0.8334, 0.5005, 0.0542], ["Si", 0.0002, 0.834, 0.0542], ["Si", 0.9998, 0.3334, 0.0541], ["C", 0.1667, 0.5, 0.0686], ["C", 0.3333, 0.8333, 0.0686], ["C", 0.1667, 1.0, 0.0686], ["C", 0.3333, 0.3333, 0.0686], ["C", 0.5, 0.6667, 0.0686], ["C", 0.5, 0.1667, 0.0686], ["C", 0.6667, 0.5, 0.0686], ["C", 0.8333, 0.8333, 0.0686], ["C", 0.6667, 1.0, 0.0686], ["C", 0.8333, 0.3333, 0.0686], ["C", 0.0, 0.6667, 0.0686], ["C", 0.0, 0.1667, 0.0686], ["Si", 0.1667, 0.5, 0.1099], ["Si", 0.3333, 0.8333, 0.1099], ["Si", 0.1667, 1.0, 0.1099], ["Si", 0.3333, 0.3333, 0.1099], ["Si", 0.5, 0.6667, 0.1099], ["Si", 0.5, 0.1667, 0.1099], ["Si", 0.6667, 0.5, 0.1099], ["Si", 0.8333, 0.8333, 0.1099], ["Si", 0.6667, 1.0, 0.1099], ["Si", 0.8333, 0.3333, 0.1099], ["Si", 0.0, 0.6667, 0.1099], ["Si", 0.0, 0.1667, 0.1099], ["C", 0.1667, 0.6667, 0.1237], ["C", 0.3333, 0.0, 0.1237], ["C", 0.1667, 0.1667, 0.1237], ["C", 0.3333, 0.5, 0.1237], ["C", 0.5, 0.8333, 0.1237], ["C", 0.5, 0.3333, 0.1237], ["C", 0.6667, 0.6667, 0.1237], ["C", 0.8333, 0.0, 0.1237], ["C", 0.6667, 0.1667, 0.1237], ["C", 0.8333, 0.5, 0.1237], ["C", 0.0, 0.8333, 0.1237], ["C", 0.0, 0.3333, 0.1237], ["Si", 0.1667, 0.6667, 0.1649], ["Si", 0.3333, 0.0, 0.1649], ["Si", 0.1667, 0.1667, 0.1649], ["Si", 0.3333, 0.5, 0.1649], ["Si", 0.5, 0.8333, 0.1649], ["Si", 0.5, 0.3333, 0.1649], ["Si", 0.6667, 0.6667, 0.1649], ["Si", 0.8333, 0.0, 0.1649], ["Si", 0.6667, 0.1667, 0.1649], ["Si", 0.8333, 0.5, 0.1649], ["Si", 0.0, 0.8333, 0.1649], ["Si", 0.0, 0.3333, 0.1649], ["C", 1.0, 0.5, 0.1785], ["C", 0.1667, 0.8333, 0.1785], ["C", 0.0, 0.0, 0.1785], ["C", 0.1667, 0.3333, 0.1785], ["C", 0.3333, 0.6667, 0.1785], ["C", 0.3333, 0.1667, 0.1785], ["C", 0.5, 0.5, 0.1785], ["C", 0.6667, 0.8333, 0.1785], ["C", 0.5, 1.0, 0.1785], ["C", 0.6667, 0.3333, 0.1785], ["C", 0.8333, 0.6667, 0.1785], ["C", 0.8333, 0.1667, 0.1785], ["Si", 1.0, 0.5, 0.2199], ["Si", 0.1667, 0.8333, 0.2199], ["Si", 0.0, 0.0, 0.2199], ["Si", 0.1667, 0.3333, 0.2199], ["Si", 0.3333, 0.6667, 0.2199], ["Si", 0.3333, 0.1667, 0.2199], ["Si", 0.5, 0.5, 0.2199], ["Si", 0.6667, 0.8333, 0.2199], ["Si", 0.5, 1.0, 0.2199], ["Si", 0.6667, 0.3333, 0.2199], ["Si", 0.8333, 0.6667, 0.2199], ["Si", 0.8333, 0.1667, 0.2199], ["C", 0.1667, 0.6667, 0.2336], ["C", 0.3333, 0.0, 0.2336], ["C", 0.1667, 0.1667, 0.2336], ["C", 0.3333, 0.5, 0.2336], ["C", 0.5, 0.8333, 0.2336], ["C", 0.5, 0.3333, 0.2336], ["C", 0.6667, 0.6667, 0.2336], ["C", 0.8333, 0.0, 0.2336], ["C", 0.6667, 0.1667, 0.2336], ["C", 0.8333, 0.5, 0.2336], ["C", 0.0, 0.8333, 0.2336], ["C", 0.0, 0.3333, 0.2336], ["H", 0.1667, 0.6667, 0.257], ["H", 0.3333, 0.0, 0.257], ["H", 0.1667, 0.1667, 0.257], ["H", 0.3333, 0.5, 0.257], ["H", 0.5, 0.8333, 0.257], ["H", 0.5, 0.3333, 0.257], ["H", 0.6667, 0.6667, 0.257], ["H", 0.8333, 0.0, 0.257], ["H", 0.6667, 0.1667, 0.257], ["H", 0.8333, 0.5, 0.257], ["H", 0.0, 0.8333, 0.257], ["H", 0.0, 0.3333, 0.257], ["O", 0.4643, 0.8018, 0.8296], ["La", 0.8337, 0.4735, 0.6698], ["In", 0.8835, 0.7507, 0.7243], ["In", 0.9954, 0.2413, 0.6653], ["O", 0.7613, 0.0851, 0.8355], ["In", 0.288, 0.829, 0.8111], ["O", 0.5171, 0.4951, 0.966], ["O", 0.2267, 0.1397, 0.761], ["O", 0.5527, 0.363, 0.7912], ["O", 0.1493, 0.8121, 0.7759], ["O", 0.3762, 0.2559, 0.8556], ["O", 0.6673, 0.2859, 0.8511], ["O", 0.995, 0.4093, 0.693], ["O", 0.8262, 0.1651, 0.6351], ["La", 0.0219, 0.3286, 0.9275], ["O", 0.6738, 0.2228, 0.69], ["O", 0.6677, 0.823, 0.6343], ["O", 0.5907, 0.9055, 0.7268], ["La", 0.2163, 0.6579, 0.6719], ["In", 0.3632, 0.7184, 0.8724], ["O", 0.7009, 0.7283, 0.7028], ["O", 0.8401, 0.6793, 0.9638], ["O", 0.8369, 0.8747, 0.7962], ["O", 0.7866, 0.0982, 0.7747], ["In", 0.592, 0.096, 0.9474], ["O", 0.0047, 0.507, 0.6346], ["In", 0.0516, 0.9399, 0.7747], ["In", 0.3489, 0.3787, 0.6645], ["O", 0.2117, 0.5969, 0.9063], ["O", 0.403, 0.0526, 0.8162], ["O", 0.8551, 0.1102, 0.9045], ["O", 0.3317, 0.1644, 0.9641], ["In", 0.4624, 0.6537, 0.7241], ["O", 0.8189, 0.1664, 0.9638], ["O", 0.9875, 0.4937, 0.9625], ["O", 0.1671, 0.2305, 0.6884], ["La", 0.4394, 0.0873, 0.8728], ["La", 0.4001, 0.5212, 0.9286], ["O", 0.0147, 0.914, 0.905], ["O", 0.9031, 0.4299, 0.893], ["O", 0.3321, 0.1764, 0.6357], ["La", 0.066, 0.5565, 0.757], ["O", 0.2743, 0.6743, 0.7308], ["In", 0.3382, 0.2144, 0.8065], ["In", 0.7144, 0.8916, 0.7604], ["O", 0.1695, 0.8349, 0.6356], ["O", 0.3938, 0.8882, 0.6854], ["In", 0.5022, 0.1806, 0.6622], ["La", 0.6323, 0.956, 0.6714], ["In", 0.6882, 0.8627, 0.8328], ["La", 0.8084, 0.2086, 0.728], ["La", 0.6565, 0.2016, 0.8015], ["O", 0.4926, 0.4977, 0.6308], ["La", 0.7854, 0.4924, 0.9318], ["La", 0.7521, 0.5899, 0.7913], ["In", 0.2888, 0.7828, 0.9321], ["O", 0.656, 0.8306, 0.964], ["La", 0.5373, 0.3364, 0.7303], ["O", 0.5723, 0.157, 0.751], ["In", 0.6381, 0.6436, 0.661], ["O", 0.6426, 0.5726, 0.9086], ["O", 0.3071, 0.9727, 0.9132], ["O", 0.5602, 0.4172, 0.6804], ["O", 0.1834, 0.3529, 0.9646], ["O", 0.2154, 0.3025, 0.9075], ["O", 0.8633, 0.6369, 0.8388], ["O", 0.5972, 0.6334, 0.8219], ["O", 0.0041, 0.0173, 0.6356], ["O", 0.624, 0.1942, 0.9081], ["O", 0.8608, 0.0823, 0.6957], ["In", 0.2347, 0.3384, 0.8631], ["O", 0.9968, 0.0075, 0.9632], ["O", 0.0355, 0.3201, 0.8509], ["O", 0.6666, 0.3343, 0.6329], ["O", 0.8191, 0.6569, 0.6363], ["O", 0.4909, 0.8523, 0.9061], ["O", 0.5457, 0.6828, 0.7675], ["O", 0.3578, 0.1211, 0.6994], ["O", 0.0304, 0.7425, 0.6956], ["O", 0.8872, 0.4287, 0.7979], ["O", 0.3451, 0.6806, 0.6324], ["La", 0.1349, 0.9746, 0.67], ["O", 0.2126, 0.6073, 0.801], ["In", 0.7869, 0.2085, 0.8755], ["La", 0.3782, 0.943, 0.731], ["O", 0.1105, 0.0521, 0.8165], ["O", 0.4165, 0.5937, 0.6806], ["O", 0.3914, 0.4358, 0.736], ["O", 0.0505, 0.3219, 0.7561], ["La", 0.6135, 0.5072, 0.8618], ["In", 0.1667, 0.0147, 0.9377], ["In", 0.3989, 0.587, 0.8033], ["O", 0.2664, 0.3669, 0.8129], ["O", 0.5111, 0.0216, 0.6341], ["O", 0.6561, 0.3139, 0.9659], ["O", 0.1713, 0.836, 0.9637], ["In", 0.1845, 0.272, 0.733], ["O", 0.3383, 0.6704, 0.9642], ["La", 0.0064, 0.8746, 0.8574], ["O", 0.8031, 0.536, 0.7415], ["La", 0.7868, 0.8796, 0.921], ["La", 0.9975, 0.2065, 0.805], ["La", 0.9992, 0.5218, 0.8461], ["O", 0.4082, 0.5493, 0.8699], ["O", 0.7779, 0.8234, 0.8684], ["O", 0.1722, 0.3481, 0.635], ["O", 0.2008, 0.7794, 0.854]]}, "structure_after_r2scan": {"lattice_angstrom": [[9.228, 5.328, 0.0], [-9.228, 5.328, 0.0], [0.0, 0.0, 45.806]], "sites_fractional": [["Si", 0.0023, 0.5029, 0.5993], ["Si", 0.1682, 0.8334, 0.5999], ["Si", 0.0012, 0.0038, 0.601], ["Si", 0.1679, 0.3375, 0.5993], ["Si", 0.3374, 0.6712, 0.5984], ["Si", 0.3332, 0.1684, 0.5995], ["Si", 0.4989, 0.4998, 0.5966], ["Si", 0.6674, 0.8305, 0.5994], ["Si", 0.5018, 0.0042, 0.5988], ["Si", 0.6674, 0.3334, 0.598], ["Si", 0.8308, 0.6645, 0.6009], ["Si", 0.832, 0.1669, 0.5996], ["C", 0.1663, 0.6671, 0.5843], ["C", 0.332, 0.0006, 0.5851], ["C", 0.1663, 0.168, 0.5854], ["C", 0.3313, 0.5001, 0.5838], ["C", 0.503, 0.8366, 0.5846], ["C", 0.4982, 0.3311, 0.5841], ["C", 0.6666, 0.6652, 0.5843], ["C", 0.8325, 0.9985, 0.5854], ["C", 0.667, 0.1666, 0.5839], ["C", 0.8335, 0.5006, 0.5849], ["C", 0.9974, 0.8324, 0.5863], ["C", 0.9989, 0.3327, 0.5853], ["Si", 0.1671, 0.6673, 0.5437], ["Si", 0.3335, 0.0006, 0.5439], ["Si", 0.1671, 0.1673, 0.5441], ["Si", 0.3329, 0.5002, 0.5433], ["Si", 0.5015, 0.8348, 0.5437], ["Si", 0.4998, 0.3328, 0.5433], ["Si", 0.6678, 0.6673, 0.5435], ["Si", 0.8337, 0.0002, 0.5441], ["Si", 0.6675, 0.167, 0.5434], ["Si", 0.8341, 0.501, 0.5439], ["Si", 0.9998, 0.8335, 0.5446], ["Si", 0.0002, 0.3337, 0.544], ["C", 0.1667, 0.5, 0.5297], ["C", 0.3333, 0.8333, 0.5297], ["C", 0.1667, 1.0, 0.5297], ["C", 0.3333, 0.3333, 0.5297], ["C", 0.5, 0.6667, 0.5297], ["C", 0.5, 0.1667, 0.5297], ["C", 0.6667, 0.5, 0.5297], ["C", 0.8333, 0.8333, 0.5297], ["C", 0.6667, 1.0, 0.5297], ["C", 0.8333, 0.3333, 0.5297], ["C", 0.0, 0.6667, 0.5297], ["C", 0.0, 0.1667, 0.5297], ["Si", 0.1667, 0.5, 0.4883], ["Si", 0.3333, 0.8333, 0.4883], ["Si", 0.1667, 1.0, 0.4883], ["Si", 0.3333, 0.3333, 0.4883], ["Si", 0.5, 0.6667, 0.4883], ["Si", 0.5, 0.1667, 0.4883], ["Si", 0.6667, 0.5, 0.4883], ["Si", 0.8333, 0.8333, 0.4883], ["Si", 0.6667, 1.0, 0.4883], ["Si", 0.8333, 0.3333, 0.4883], ["Si", 0.0, 0.6667, 0.4883], ["Si", 0.0, 0.1667, 0.4883], ["C", 0.1667, 0.6667, 0.4746], ["C", 0.3333, 0.0, 0.4746], ["C", 0.1667, 0.1667, 0.4746], ["C", 0.3333, 0.5, 0.4746], ["C", 0.5, 0.8333, 0.4746], ["C", 0.5, 0.3333, 0.4746], ["C", 0.6667, 0.6667, 0.4746], ["C", 0.8333, 0.0, 0.4746], ["C", 0.6667, 0.1667, 0.4746], ["C", 0.8333, 0.5, 0.4746], ["C", 0.0, 0.8333, 0.4746], ["C", 0.0, 0.3333, 0.4746], ["Si", 0.1667, 0.6667, 0.4333], ["Si", 0.3333, 0.0, 0.4333], ["Si", 0.1667, 0.1667, 0.4333], ["Si", 0.3333, 0.5, 0.4333], ["Si", 0.5, 0.8333, 0.4333], ["Si", 0.5, 0.3333, 0.4333], ["Si", 0.6667, 0.6667, 0.4333], ["Si", 0.8333, 0.0, 0.4333], ["Si", 0.6667, 0.1667, 0.4333], ["Si", 0.8333, 0.5, 0.4333], ["Si", 0.0, 0.8333, 0.4333], ["Si", 0.0, 0.3333, 0.4333], ["C", 1.0, 0.5, 0.4197], ["C", 0.1667, 0.8333, 0.4197], ["C", 0.0, 0.0, 0.4197], ["C", 0.1667, 0.3333, 0.4197], ["C", 0.3333, 0.6667, 0.4197], ["C", 0.3333, 0.1667, 0.4197], ["C", 0.5, 0.5, 0.4197], ["C", 0.6667, 0.8333, 0.4197], ["C", 0.5, 1.0, 0.4197], ["C", 0.6667, 0.3333, 0.4197], ["C", 0.8333, 0.6667, 0.4197], ["C", 0.8333, 0.1667, 0.4197], ["Si", 1.0, 0.5, 0.3784], ["Si", 0.1667, 0.8333, 0.3784], ["Si", 0.0, 0.0, 0.3784], ["Si", 0.1667, 0.3333, 0.3784], ["Si", 0.3333, 0.6667, 0.3784], ["Si", 0.3333, 0.1667, 0.3784], ["Si", 0.5, 0.5, 0.3784], ["Si", 0.6667, 0.8333, 0.3784], ["Si", 0.5, 1.0, 0.3784], ["Si", 0.6667, 0.3333, 0.3784], ["Si", 0.8333, 0.6667, 0.3784], ["Si", 0.8333, 0.1667, 0.3784], ["C", 0.1667, 0.6667, 0.3646], ["C", 0.3333, 0.0, 0.3646], ["C", 0.1667, 0.1667, 0.3646], ["C", 0.3333, 0.5, 0.3646], ["C", 0.5, 0.8333, 0.3646], ["C", 0.5, 0.3333, 0.3646], ["C", 0.6667, 0.6667, 0.3646], ["C", 0.8333, 0.0, 0.3646], ["C", 0.6667, 0.1667, 0.3646], ["C", 0.8333, 0.5, 0.3646], ["C", 0.0, 0.8333, 0.3646], ["C", 0.0, 0.3333, 0.3646], ["H", 0.1667, 0.6667, 0.3413], ["H", 0.3333, 0.0, 0.3413], ["H", 0.1667, 0.1667, 0.3413], ["H", 0.3333, 0.5, 0.3413], ["H", 0.5, 0.8333, 0.3413], ["H", 0.5, 0.3333, 0.3413], ["H", 0.6667, 0.6667, 0.3413], ["H", 0.8333, 0.0, 0.3413], ["H", 0.6667, 0.1667, 0.3413], ["H", 0.8333, 0.5, 0.3413], ["H", 0.0, 0.8333, 0.3413], ["H", 0.0, 0.3333, 0.3413], ["Si", 0.9975, 0.4992, 0.9973], ["Si", 0.1655, 0.833, 0.9986], ["Si", 0.9998, 0.0034, 0.998], ["Si", 0.1707, 0.3379, 0.9998], ["Si", 0.3318, 0.6662, 0.999], ["Si", 0.3325, 0.1722, 0.9985], ["Si", 0.5051, 0.5042, 0.0008], ["Si", 0.6657, 0.8422, 0.9985], ["Si", 0.4981, 0.0017, 0.0083], ["Si", 0.6599, 0.3295, 0.0008], ["Si", 0.833, 0.6705, 0.9975], ["Si", 0.8346, 0.1694, 0.0], ["C", 0.1641, 0.6656, 0.0126], ["C", 0.3308, 0.0022, 0.0134], ["C", 0.1649, 0.1677, 0.0134], ["C", 0.3355, 0.5031, 0.0141], ["C", 0.497, 0.8333, 0.0141], ["C", 0.4971, 0.3334, 0.0146], ["C", 0.669, 0.6747, 0.0131], ["C", 0.8333, 0.0023, 0.0133], ["C", 0.6672, 0.1664, 0.0151], ["C", 0.8304, 0.5001, 0.0125], ["C", 1.0, 0.8351, 0.0126], ["C", 0.0004, 0.3352, 0.0133], ["Si", 0.1656, 0.6659, 0.054], ["Si", 0.3322, 0.0005, 0.0554], ["Si", 0.1666, 0.1672, 0.0543], ["Si", 0.3336, 0.5006, 0.0547], ["Si", 0.4997, 0.8325, 0.0556], ["Si", 0.4993, 0.3336, 0.055], ["Si", 0.6683, 0.6691, 0.0542], ["Si", 0.8343, 0.0004, 0.0543], ["Si", 0.6676, 0.1672, 0.0561], ["Si", 0.8332, 0.5009, 0.054], ["Si", 0.9998, 0.8335, 0.0539], ["Si", 0.0007, 0.334, 0.0544], ["C", 0.1667, 0.5, 0.0686], ["C", 0.3333, 0.8333, 0.0686], ["C", 0.1667, 1.0, 0.0686], ["C", 0.3333, 0.3333, 0.0686], ["C", 0.5, 0.6667, 0.0686], ["C", 0.5, 0.1667, 0.0686], ["C", 0.6667, 0.5, 0.0686], ["C", 0.8333, 0.8333, 0.0686], ["C", 0.6667, 1.0, 0.0686], ["C", 0.8333, 0.3333, 0.0686], ["C", 0.0, 0.6667, 0.0686], ["C", 0.0, 0.1667, 0.0686], ["Si", 0.1667, 0.5, 0.1099], ["Si", 0.3333, 0.8333, 0.1099], ["Si", 0.1667, 1.0, 0.1099], ["Si", 0.3333, 0.3333, 0.1099], ["Si", 0.5, 0.6667, 0.1099], ["Si", 0.5, 0.1667, 0.1099], ["Si", 0.6667, 0.5, 0.1099], ["Si", 0.8333, 0.8333, 0.1099], ["Si", 0.6667, 1.0, 0.1099], ["Si", 0.8333, 0.3333, 0.1099], ["Si", 0.0, 0.6667, 0.1099], ["Si", 0.0, 0.1667, 0.1099], ["C", 0.1667, 0.6667, 0.1237], ["C", 0.3333, 0.0, 0.1237], ["C", 0.1667, 0.1667, 0.1237], ["C", 0.3333, 0.5, 0.1237], ["C", 0.5, 0.8333, 0.1237], ["C", 0.5, 0.3333, 0.1237], ["C", 0.6667, 0.6667, 0.1237], ["C", 0.8333, 0.0, 0.1237], ["C", 0.6667, 0.1667, 0.1237], ["C", 0.8333, 0.5, 0.1237], ["C", 0.0, 0.8333, 0.1237], ["C", 0.0, 0.3333, 0.1237], ["Si", 0.1667, 0.6667, 0.1649], ["Si", 0.3333, 0.0, 0.1649], ["Si", 0.1667, 0.1667, 0.1649], ["Si", 0.3333, 0.5, 0.1649], ["Si", 0.5, 0.8333, 0.1649], ["Si", 0.5, 0.3333, 0.1649], ["Si", 0.6667, 0.6667, 0.1649], ["Si", 0.8333, 0.0, 0.1649], ["Si", 0.6667, 0.1667, 0.1649], ["Si", 0.8333, 0.5, 0.1649], ["Si", 0.0, 0.8333, 0.1649], ["Si", 0.0, 0.3333, 0.1649], ["C", 1.0, 0.5, 0.1785], ["C", 0.1667, 0.8333, 0.1785], ["C", 0.0, 0.0, 0.1785], ["C", 0.1667, 0.3333, 0.1785], ["C", 0.3333, 0.6667, 0.1785], ["C", 0.3333, 0.1667, 0.1785], ["C", 0.5, 0.5, 0.1785], ["C", 0.6667, 0.8333, 0.1785], ["C", 0.5, 1.0, 0.1785], ["C", 0.6667, 0.3333, 0.1785], ["C", 0.8333, 0.6667, 0.1785], ["C", 0.8333, 0.1667, 0.1785], ["Si", 1.0, 0.5, 0.2199], ["Si", 0.1667, 0.8333, 0.2199], ["Si", 0.0, 0.0, 0.2199], ["Si", 0.1667, 0.3333, 0.2199], ["Si", 0.3333, 0.6667, 0.2199], ["Si", 0.3333, 0.1667, 0.2199], ["Si", 0.5, 0.5, 0.2199], ["Si", 0.6667, 0.8333, 0.2199], ["Si", 0.5, 1.0, 0.2199], ["Si", 0.6667, 0.3333, 0.2199], ["Si", 0.8333, 0.6667, 0.2199], ["Si", 0.8333, 0.1667, 0.2199], ["C", 0.1667, 0.6667, 0.2336], ["C", 0.3333, 0.0, 0.2336], ["C", 0.1667, 0.1667, 0.2336], ["C", 0.3333, 0.5, 0.2336], ["C", 0.5, 0.8333, 0.2336], ["C", 0.5, 0.3333, 0.2336], ["C", 0.6667, 0.6667, 0.2336], ["C", 0.8333, 0.0, 0.2336], ["C", 0.6667, 0.1667, 0.2336], ["C", 0.8333, 0.5, 0.2336], ["C", 0.0, 0.8333, 0.2336], ["C", 0.0, 0.3333, 0.2336], ["H", 0.1667, 0.6667, 0.257], ["H", 0.3333, 0.0, 0.257], ["H", 0.1667, 0.1667, 0.257], ["H", 0.3333, 0.5, 0.257], ["H", 0.5, 0.8333, 0.257], ["H", 0.5, 0.3333, 0.257], ["H", 0.6667, 0.6667, 0.257], ["H", 0.8333, 0.0, 0.257], ["H", 0.6667, 0.1667, 0.257], ["H", 0.8333, 0.5, 0.257], ["H", 0.0, 0.8333, 0.257], ["H", 0.0, 0.3333, 0.257], ["O", 0.4643, 0.7698, 0.833], ["La", 0.832, 0.4576, 0.6706], ["In", 0.8893, 0.7262, 0.7255], ["In", 0.9922, 0.2166, 0.6651], ["O", 0.763, 0.0493, 0.8351], ["In", 0.2898, 0.7969, 0.8127], ["O", 0.5216, 0.5055, 0.9663], ["O", 0.2249, 0.1154, 0.7634], ["O", 0.5526, 0.3314, 0.7913], ["O", 0.155, 0.7843, 0.777], ["O", 0.3799, 0.2307, 0.8562], ["O", 0.6757, 0.2607, 0.8505], ["O", 0.9912, 0.388, 0.6922], ["O", 0.8241, 0.1599, 0.6349], ["La", 0.014, 0.3028, 0.9281], ["O", 0.6693, 0.2041, 0.6901], ["O", 0.6676, 0.8158, 0.6349], ["O", 0.5865, 0.8852, 0.7246], ["La", 0.2092, 0.6396, 0.6724], ["In", 0.3645, 0.6949, 0.8747], ["O", 0.6953, 0.6952, 0.7072], ["O", 0.8314, 0.671, 0.9621], ["O", 0.8283, 0.8363, 0.793], ["O", 0.7869, 0.0697, 0.7741], ["In", 0.6418, 0.0428, 0.9374], ["O", 0.0044, 0.5058, 0.6345], ["In", 0.0523, 0.9094, 0.7756], ["In", 0.3466, 0.368, 0.6644], ["O", 0.2161, 0.5764, 0.9083], ["O", 0.4013, 0.0213, 0.8167], ["O", 0.8152, 0.067, 0.9091], ["O", 0.3303, 0.1702, 0.9635], ["In", 0.4524, 0.6322, 0.7253], ["O", 0.823, 0.1749, 0.9647], ["O", 0.9892, 0.4894, 0.962], ["O", 0.1677, 0.2173, 0.689], ["La", 0.441, 0.0613, 0.8741], ["La", 0.3843, 0.4851, 0.9297], ["O", 0.0032, 0.899, 0.9061], ["O", 0.9037, 0.397, 0.8946], ["O", 0.331, 0.1718, 0.6359], ["La", 0.0684, 0.5283, 0.7581], ["O", 0.2619, 0.6519, 0.7281], ["In", 0.3378, 0.1845, 0.8077], ["In", 0.7059, 0.8623, 0.7588], ["O", 0.1688, 0.8316, 0.635], ["O", 0.3753, 0.8776, 0.6849], ["In", 0.4989, 0.1747, 0.6631], ["La", 0.6179, 0.9427, 0.6708], ["In", 0.6903, 0.8264, 0.8318], ["La", 0.8093, 0.1857, 0.7275], ["La", 0.6526, 0.1659, 0.8014], ["O", 0.4929, 0.495, 0.6315], ["La", 0.7735, 0.453, 0.9332], ["La", 0.7608, 0.5502, 0.7928], ["In", 0.2677, 0.7665, 0.9323], ["O", 0.6548, 0.8668, 0.9632], ["La", 0.5413, 0.3181, 0.7313], ["O", 0.573, 0.1338, 0.751], ["In", 0.6391, 0.6343, 0.6631], ["O", 0.6395, 0.5466, 0.9097], ["O", 0.2725, 0.9456, 0.9087], ["O", 0.5561, 0.4011, 0.6806], ["O", 0.1816, 0.35, 0.9647], ["O", 0.2002, 0.2459, 0.9093], ["O", 0.8697, 0.6098, 0.84], ["O", 0.5947, 0.5969, 0.8206], ["O", 0.0076, 0.0159, 0.6362], ["O", 0.6202, 0.1782, 0.9091], ["O", 0.8519, 0.0562, 0.6942], ["In", 0.2309, 0.3015, 0.8643], ["O", 0.9951, 0.0054, 0.9625], ["O", 0.0265, 0.2782, 0.854], ["O", 0.6641, 0.3274, 0.633], ["O", 0.8151, 0.6494, 0.6365], ["O", 0.4803, 0.854, 0.9082], ["O", 0.5045, 0.6916, 0.7702], ["O", 0.3554, 0.1113, 0.7014], ["O", 0.0162, 0.7169, 0.6921], ["O", 0.8828, 0.3995, 0.7985], ["O", 0.3458, 0.6792, 0.6327], ["La", 0.1358, 0.959, 0.6709], ["O", 0.2025, 0.571, 0.8041], ["In", 0.7919, 0.1792, 0.874], ["La", 0.375, 0.922, 0.7321], ["O", 0.1042, 0.0181, 0.8185], ["O", 0.418, 0.5839, 0.681], ["O", 0.3956, 0.4212, 0.7391], ["O", 0.0531, 0.2962, 0.7562], ["La", 0.6158, 0.4836, 0.8625], ["In", 0.1716, 0.037, 0.9343], ["In", 0.3924, 0.5545, 0.8051], ["O", 0.2609, 0.3338, 0.8149], ["O", 0.507, 0.0178, 0.634], ["O", 0.6409, 0.2943, 0.9666], ["O", 0.1767, 0.8432, 0.9633], ["In", 0.192, 0.2488, 0.734], ["O", 0.3419, 0.6708, 0.9638], ["La", 0.0161, 0.8482, 0.8597], ["O", 0.8133, 0.5082, 0.7415], ["La", 0.7812, 0.8176, 0.9231], ["La", 0.996, 0.1729, 0.8049], ["La", 0.0006, 0.4919, 0.8464], ["O", 0.3989, 0.5159, 0.8726], ["O", 0.7718, 0.7817, 0.8685], ["O", 0.1708, 0.3435, 0.6353], ["O", 0.1996, 0.7477, 0.8552]]}, "definitions": "The barrier for holes is the channel's valence edge less the insulator's, and that for electrons is the insulator's conduction edge less the channel's. By our own rule, the glass's valence edge passes over one filled level for every 20 anions, which in oxides usually puts it 0.2 to 0.7 eV under the highest, and with nitrogen can put it further. Its conduction edge passes over up to as many empty levels that are spread over fewer than ten atoms.", "notes_on_the_results": {"why_null": "Most of this design's stacks have no gap, so charge can cross their interfaces and pin the line-up. The mean barriers are left null, as are those of each stack with no gap."}, "run_times": ["r²SCAN and HSE06 on the channel's crystal (8 atoms): 8 s on 16 vCPUs (Intel Xeon).", "melt, quench and vibrations of the glass with PET-MAD, 6 runs (100 atoms): 862 to 1,964 s each on 4 vCPUs (AMD EPYC, Intel Xeon).", "r²SCAN relaxation of the glass in the DFT code, 6 runs (100 atoms): 172 to 938 s each on 16 vCPUs (AMD EPYC, Intel Xeon).", "levels of the glass in the DFT code, once with HSE06 and twice with dielectric-dependent PBE0, 6 runs (100 atoms): 306 to 519 s each on 16 vCPUs (AMD EPYC, Intel Xeon).", "melt and quench of the insulator on the channel with PET-MAD, 10 runs (275 atoms): 646 to 1,618 s each on 16 vCPUs (AMD EPYC, Intel Xeon).", "r²SCAN relaxation of the stack in the DFT code, 10 runs (371 atoms): 220 to 592 s each on 16 vCPUs (AMD EPYC, Intel Xeon)."]}